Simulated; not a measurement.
{"subject": "GaN with Si on 2.78% of the Ga sites (1.2×10²¹ cm⁻³)", "series": ["Dopants on 2.78% of the Ga sites of GaN (1.2×10²¹ cm⁻³)", "Si on Ga in GaN"], "host": {"name": "GaN", "space_group": "P6_3mc", "conventional_vectors_ang": {"a": [1.592, 2.757, 0.0], "b": [1.592, -2.757, 0.0], "c": [0.0, 0.0, -5.184]}, "about": "Its lattice was relaxed beforehand in our DFT code, with r²SCAN.", "conduction_edge_at": "Γ", "valence_edge_at": "Γ"}, "cell": {"about": "One neutral dopant in a periodic cell with the undoped lattice, so the dopants form an ordered array, all of them substitutional, with no pairs, clusters or compensating defects. It doesn't show whether so much can be dissolved, or how much of it would be active in a real sample. In particular, one neutral dopant can't form a negative DX centre by taking another's electron.", "formula": "Ga35N36Si", "nearest_dopants_apart_ang": 9.6, "vectors_ang": [[4.776, -8.272, 0.0], [-4.776, -8.272, 0.0], [0.0, 0.0, -10.369]]}, "structure": {"method": "r²SCAN in VASP 6.6.1 (our patched build), on a k-mesh of 3×3×3, through Γ, with our own optimiser. PBEsol first relaxed 6 starts with no symmetry in a cell of 72 atoms: the dopant on its site, with its neighbours moved out or in, with a bond broken in either of two ways, and shaken. r²SCAN then relaxed the lowest few there, each with the symmetry that it nearly had, and the best once more with no symmetry and a bond stretched. A form with less symmetry is taken only if it's lower by about 0.03 eV. In r²SCAN, a dopant whose valence differs from the replaced atom's began with a moment, and unless one is given lost it, or was lower without it. A hybrid's own relaxation, which wasn't run, might trap a carrier that this leaves free.", "site": "Ga site, beside 4 N", "point_group": "3m", "keeps_the_site's_symmetry": true, "dopant's_move_ang": 0.0, "bonds_ang": ["N 1.783", "N 1.783", "N 1.783", "N 1.783"], "the_replaced_atom's_bonds_ang": ["N 1.946", "N 1.946", "N 1.946", "N 1.954"], "atoms_near_the_dopant_ang": ["Si 0.000 0.000 0.000", "N 0.000 1.684 -0.585", "N -1.458 -0.842 -0.585", "N 1.458 -0.842 -0.585", "N 0.000 0.000 1.784", "Ga 0.000 1.845 2.570", "Ga -1.598 -0.923 2.570", "Ga 1.598 -0.923 2.570", "Ga 0.000 1.819 -2.593", "Ga -1.575 -0.910 -2.593", "Ga 1.576 -0.910 -2.593", "Ga -1.577 -2.762 0.009", "Ga 1.603 2.747 0.009", "Ga 1.577 -2.762 0.009", "Ga 3.181 0.015 0.009", "Ga -1.603 2.747 0.009", "Ga -3.181 0.015 0.009", "N 0.000 0.000 -3.251", "N 0.000 -3.677 -0.642", "N 3.184 1.839 -0.642", "N -3.184 1.839 -0.642", "N -1.590 -2.758 1.952", "N 1.594 2.757 1.952", "N 1.590 -2.758 1.952", "N 3.184 0.002 1.952", "N -1.594 2.757 1.952", "N -3.184 0.002 1.952"]}, "lattice_strain": {"method": "r²SCAN in VASP 6.6.1 (our patched build): the doped cell's stress, less the undoped cell's and corrected for the plane waves' cutoff and the forces left on its atoms, over the host's stiffness. This is the strain that would free the cell, to first order, averaged over the dopant's orientations. It includes the free carriers' own effect. The bands below are at the undoped lattice, and the gap's further change is the undoped host's under this strain, in r²SCAN.", "known_error": "Against measured lattices, for 17 dopants in Si, Ge, diamond, GaAs, GaSb and two oxides, the median error in the strain over the dopants' density was 0.25 Å³, or 9%, with every sign right, which passed our check. In those oxides, Nb's in SrTiO₃ was 1% too large, and Sn's in In₂O₃ 37% too small. It has no layered host.", "mean_linear_strain_percent": -0.003, "by_axis_percent": {"across c": -0.043, "along c": 0.078}, "linear_strain_over_the_dopants'_density_ang3": -0.02, "gap's_further_change_eV": -0.004}, "bands": {"method": "Each method is a self-consistent run in VASP 6.6.1 (our patched build) on the structure above, with a Gaussian smearing of 0.08 eV and no spin–orbit coupling. Our own script unfolds its orbitals by projecting them on the host's Bloch states. A doped cell's band edge is where most of the weight of the host's edge state has gone, so the dopant's own states may lie in the gap beyond it. Where the dopant splits degenerate states, an edge or valley is the mean of those that fold onto one k-point of the cell. Changes are from the same cell with no dopant, and an edge's own shift is against the mean potential at the cores of the host's atoms beyond the dopant's neighbours. A share on an atom is that of the weight within all the atoms' spheres. Carriers count as free where over half of their orbital (or 35%, if that gives a whole number of them) lies on the host's few states nearest the edge, or nearly all on its nearest dozen, and the edge itself holds some. Two filled orbitals that share one such state evenly count as one. The plane waves reach 430 eV, with the PAW files Ga_d_GW, N_GW and Si_GW. The undoped host's Fermi surface for that many carriers comes from fine k-meshes of its primitive cell, in the same method, at 0 K, and gives the rigid bands' values. The unfolded band's shift and slope at one pair of k-points then give the values with the dopant, and those with the same carriers in a uniform background in its place. Those points lie away from the array's Bragg planes, on HSE06's surface for the nearest of 0.5, 1, 2 or 3 carriers in the cell. An ordered array also slows an orbital just by mixing in the host's states that it folds nearby, as a random alloy wouldn't. So the slope is divided by that which the same mixture of up to 14 of the nearest would have in the rigid bands. The Fermi level and the edges keep the array's repulsion between those states, except among nearly level ones, whose mean is taken. The optical mass is ne²/ε₀ωp², with ωp unscreened, so a measured plasma edge lies lower by about √ε∞. It has no enhancement by phonons. None of these functionals has the carriers' dynamical screening, which narrows a real doped crystal's gap, and only the hybrid has part of their exchange. The absorption edge is the lowest vertical transition that the carriers don't block, whether or not it's allowed, with no excitons or band tails. The band that holds no carriers is taken to shift as its edge does. The array folds host states near the conduction edge onto each other, and the dopant's self-consistent potential mixes them. The scattering potential is the root-mean-square matrix element between those that first become nearly level, about 1.21 eV from the edge and 0.61 Å⁻¹ apart, times the cell's volume. Where a second band is nearly level at the same wavevector, the mean includes the element with it too, which may be zero by symmetry. In the Born approximation the rate of scattering between them goes as its square. It isn't a mobility, and says nothing of scattering between other states. It's left out where the dopant mixes them strongly with further levels.", "known_error": "The masses missed our check against measured plasma energies: for 10 pairs of host and dopant, HSE06's median error was 32%, and the meta-GGAs' 19 to 34%. In HSE06, Mo in In₂O₃ got no mass, and counts as a miss. P in Ge was within 1%, Sn in In₂O₃ about 10% too light, C in GaAs 45% too heavy, and Nb in SrTiO₃ 65% too light. Two labs' masses for Al in ZnO themselves differ by a factor of 1.8. The rise of the absorption edge, or of the Fermi level over the valence edge, missed our check: for 10 donors in oxides and GaN, HSE06's was always above the measured one, by a median of 0.24 eV, or 82%, and the meta-GGAs' by 0.23 to 0.29 eV. It had the right order in 39 of the 41 pairs of one lab's samples that differ by over 0.05 eV. The gap's narrowing by carriers missed our check: for Si in β-Ga₂O₃ and Zn in GaAs, HSE06 gave only about 12% of that inferred from measurements, and the meta-GGAs about 5%. In our tests on F in ZnO and Al in Si, a cutoff of 620 eV with finer grids moved the meta-GGAs' change of gap, Fermi level and mass by at most 1%. For Al in 54 atoms of Si, a finer k-mesh moved HSE06's by 3%, 1% and under 1%. The array's shape matters. For 147 dopants in two shapes of cell, scaled to one concentration, r²SCAN's change of gap differed by a median of 0.012 eV (28% of it), and for one in ten by over 0.04 eV, or more than its own size. Between two shapes of cell, for 120 donors and acceptors in r²SCAN, the dopant's effect on the Fermi level differed by a median of 0.006 eV (2% of its depth), and for one in ten by over 0.04 eV (9%). Its effect on the mass differed by under 4% of the mass for nine in ten.", "HSE06, a screened hybrid": {"k_mesh": "2×2×2, shifted off Γ", "spin": "It was run without spin.", "outcome": "Each dopant gives 1 free electron to the host's conduction band, or 1.2×10²¹ cm⁻³.", "undoped_gap_eV": 3.199, "gap_change_eV": -0.127, "conduction_edge": {"shift_eV": -0.176, "weight_kept_percent": 99, "on_the_dopant_percent": 0.9}, "valence_edge": {"shift_eV": -0.049, "weight_kept_percent": 93, "on_the_dopant_percent": 0.2}, "free_electrons": {"with_the_dopant": {"fermi_level_above_the_conduction_edge_eV": 1.35, "fermi_level_above_the_valence_edge_eV": 4.422, "absorption_edge's_rise_eV": 1.419, "optical_mass_in_electron_masses": 0.44, "unscreened_plasma_energy_eV": 1.96}, "undoped_in_a_uniform_background": {"gap_change_eV": -0.132, "fermi_level_above_the_conduction_edge_eV": 1.37, "absorption_edge's_rise_eV": 1.433, "optical_mass_in_electron_masses": 0.436, "unscreened_plasma_energy_eV": 1.97}, "undoped_with_rigid_bands": {"fermi_level_above_the_conduction_edge_eV": 1.329, "absorption_edge's_rise_eV": 1.524, "optical_mass_in_electron_masses": 0.446, "optical_mass_by_axis": {"across c": 0.464, "along c": 0.412}, "unscreened_plasma_energy_eV": 1.94, "states_at_the_fermi_level_per_eV_cm3": 2e+21}}, "band_at_the_fermi_surface": {"slope_over_the_undoped_band's": 1.01, "with_only_the_seven_nearest_put_down_to_the_array": 1.01, "with_the_array's_own_slowing": 1.01, "weight_kept_percent": 98, "on_the_dopant_percent": 0.8, "mostly_in_its_shell": "s", "on_the_replaced_atom_when_undoped_percent": 1.0}, "scattering_potential_for_electrons_eV_ang3": 32.0}, "r²SCAN, a meta-GGA": {"k_mesh": "4×4×4, shifted off Γ", "spin": "It was run without spin.", "outcome": "Each dopant gives 1 free electron to the host's conduction band, or 1.2×10²¹ cm⁻³.", "undoped_gap_eV": 2.327, "gap_change_eV": -0.018, "conduction_edge": {"shift_eV": -0.066, "weight_kept_percent": 99, "on_the_dopant_percent": 0.9}, "valence_edge": {"shift_eV": -0.049, "weight_kept_percent": 93, "on_the_dopant_percent": 0.2}, "free_electrons": {"with_the_dopant": {"fermi_level_above_the_conduction_edge_eV": 1.323, "fermi_level_above_the_valence_edge_eV": 3.632, "absorption_edge's_rise_eV": 1.491, "optical_mass_in_electron_masses": 0.467, "unscreened_plasma_energy_eV": 1.9}, "undoped_in_a_uniform_background": {"gap_change_eV": -0.023, "fermi_level_above_the_conduction_edge_eV": 1.343, "absorption_edge's_rise_eV": 1.506, "optical_mass_in_electron_masses": 0.462, "unscreened_plasma_energy_eV": 1.91}, "undoped_with_rigid_bands": {"fermi_level_above_the_conduction_edge_eV": 1.338, "absorption_edge's_rise_eV": 1.524, "optical_mass_in_electron_masses": 0.462, "optical_mass_by_axis": {"across c": 0.482, "along c": 0.428}, "unscreened_plasma_energy_eV": 1.91, "states_at_the_fermi_level_per_eV_cm3": 2e+21}, "rigid_bands'_change_with_spin_orbit_coupling": {"fermi_level's_depth_eV": 0.0, "optical_mass_percent": 0}}, "band_at_the_fermi_surface": {"slope_over_the_undoped_band's": 0.99, "with_only_the_seven_nearest_put_down_to_the_array": 0.99, "with_the_array's_own_slowing": 0.99, "weight_kept_percent": 98, "on_the_dopant_percent": 0.8, "mostly_in_its_shell": "s", "on_the_replaced_atom_when_undoped_percent": 1.0}, "scattering_potential_for_electrons_eV_ang3": 24.0}, "TASK, a meta-GGA made for band gaps": {"k_mesh": "4×4×4, shifted off Γ", "spin": "It was run without spin.", "outcome": "Each dopant gives 1 free electron to the host's conduction band, or 1.2×10²¹ cm⁻³.", "undoped_gap_eV": 2.987, "gap_change_eV": -0.036, "conduction_edge": {"shift_eV": -0.087, "weight_kept_percent": 99, "on_the_dopant_percent": 0.8}, "valence_edge": {"shift_eV": -0.051, "weight_kept_percent": 93, "on_the_dopant_percent": 0.2}, "free_electrons": {"with_the_dopant": {"fermi_level_above_the_conduction_edge_eV": 1.313, "fermi_level_above_the_valence_edge_eV": 4.263, "absorption_edge's_rise_eV": 1.466, "optical_mass_in_electron_masses": 0.449, "unscreened_plasma_energy_eV": 1.94}, "undoped_in_a_uniform_background": {"gap_change_eV": -0.045, "fermi_level_above_the_conduction_edge_eV": 1.334, "absorption_edge's_rise_eV": 1.478, "optical_mass_in_electron_masses": 0.443, "unscreened_plasma_energy_eV": 1.95}, "undoped_with_rigid_bands": {"fermi_level_above_the_conduction_edge_eV": 1.325, "absorption_edge's_rise_eV": 1.514, "optical_mass_in_electron_masses": 0.444, "optical_mass_by_axis": {"across c": 0.465, "along c": 0.409}, "unscreened_plasma_energy_eV": 1.95, "states_at_the_fermi_level_per_eV_cm3": 2e+21}}, "band_at_the_fermi_surface": {"slope_over_the_undoped_band's": 0.99, "with_only_the_seven_nearest_put_down_to_the_array": 0.99, "with_the_array's_own_slowing": 0.99, "weight_kept_percent": 98, "on_the_dopant_percent": 0.7, "mostly_in_its_shell": "s", "on_the_replaced_atom_when_undoped_percent": 1.0}, "scattering_potential_for_electrons_eV_ang3": 24.0}, "LAK, a meta-GGA made for gaps and bonding": {"k_mesh": "4×4×4, shifted off Γ", "spin": "It was run without spin.", "outcome": "Each dopant gives 1 free electron to the host's conduction band, or 1.2×10²¹ cm⁻³.", "undoped_gap_eV": 2.704, "gap_change_eV": -0.024, "conduction_edge": {"shift_eV": -0.07, "weight_kept_percent": 99, "on_the_dopant_percent": 0.9}, "valence_edge": {"shift_eV": -0.046, "weight_kept_percent": 93, "on_the_dopant_percent": 0.2}, "free_electrons": {"with_the_dopant": {"fermi_level_above_the_conduction_edge_eV": 1.285, "fermi_level_above_the_valence_edge_eV": 3.965, "absorption_edge's_rise_eV": 1.446, "optical_mass_in_electron_masses": 0.464, "unscreened_plasma_energy_eV": 1.9}, "undoped_in_a_uniform_background": {"gap_change_eV": -0.022, "fermi_level_above_the_conduction_edge_eV": 1.304, "absorption_edge's_rise_eV": 1.466, "optical_mass_in_electron_masses": 0.459, "unscreened_plasma_energy_eV": 1.91}, "undoped_with_rigid_bands": {"fermi_level_above_the_conduction_edge_eV": 1.299, "absorption_edge's_rise_eV": 1.483, "optical_mass_in_electron_masses": 0.46, "optical_mass_by_axis": {"across c": 0.478, "along c": 0.427}, "unscreened_plasma_energy_eV": 1.91, "states_at_the_fermi_level_per_eV_cm3": 2e+21}}, "band_at_the_fermi_surface": {"slope_over_the_undoped_band's": 0.99, "with_only_the_seven_nearest_put_down_to_the_array": 0.99, "with_the_array's_own_slowing": 0.99, "weight_kept_percent": 98, "on_the_dopant_percent": 0.8, "mostly_in_its_shell": "s", "on_the_replaced_atom_when_undoped_percent": 1.0}, "scattering_potential_for_electrons_eV_ang3": 27.0}, "agreement": "The methods agree on the number of free carriers. At the undoped lattice the gap narrows in HSE06, r²SCAN, TASK and LAK. Against the rigid bands', the optical mass changes by no more than 8% in HSE06, r²SCAN, TASK and LAK."}, "repeat_in_a_second_code": {"method": "This case was drawn to be run in PBEsol in both VASP and Quantum ESPRESSO 7.5 (PseudoDojo's norm-conserving potentials, at 90 Ry), on the same structure and k-points. That tests the programs and potentials, and not the functional or our unfolding, since both take VASP's weights. Nor are these strains predictions, as the atoms aren't at rest in PBEsol.", "gap_change_eV": {"VASP": -0.014, "Quantum ESPRESSO": -0.013}, "conduction_band's_slope_over_the_undoped_one's": {"VASP": 0.992, "Quantum ESPRESSO": 0.992, "difference_percent": 0}, "scattering_potential_for_electrons_eV_ang3": {"VASP": 24, "Quantum ESPRESSO": 23, "difference_percent": -4}, "linear_strain_over_the_dopants'_density_ang3": {"VASP": 0.1, "Quantum ESPRESSO": 0.06, "difference_percent": -40}}, "run_times": ["PBEsol bands of the doped cell in Quantum ESPRESSO (72 atoms): 896 s on 32 vCPUs (AMD EPYC).", "PBEsol bands of the undoped cell in Quantum ESPRESSO (72 atoms): 1,140 s on 32 vCPUs (AMD EPYC)."]}